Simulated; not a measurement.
{"formula": "C5H8ClN3", "space_group": "C2/m", "property": "refractive index and optical absorption", "method": {"name": "r²SCAN+rVV10 by independent particles, moved to HSE06's gap, without excitons, local fields, phonons or spin–orbit coupling", "program": "dft", "known_error": "In our tests on three crystals of molecules or rare-gas atoms the refractive index was 6 to 9% too high, partly because their relaxed cells are denser than the measured ones."}, "notes": ["Local fields, which are strong in a molecule or a molecular ion, would lower the index most along its bonds, and can halve the birefringence.", "The onsets rest on HSE06's gap, which is too narrow in such crystals, and leave out excitons, which lower a real edge and so take back much of that error, or reverse it. In our two tests, that gap lay 0.3 and 0.4 eV above the measured edge of absorption.", "Coordinates of k are in the reciprocal axes of the conventional cell.", "The remaining notes are on the crystal's structure and ground state.", "In a crystal of molecules, the gap in r²SCAN+rVV10 was typically 35 to 45% narrower than by G₀W₀ in our tests."], "structure": {"cell": {"a": 10.729, "b": 9.035, "c": 6.634, "beta": 96.8}, "sites": [["C", "4i", 0.2082, 0, 0.349], ["C", "8j", 0.0171, 0.1326, 0.2577], ["C", "8j", 0.1458, 0.1339, 0.3191], ["H", "4i", 0.1398, 0, 0.8083], ["H", "4i", 0.3083, 0, 0.3968], ["H", "8j", 0.0032, 0.3498, 0.7986], ["H", "8j", 0.1374, 0.2501, 0.857], ["H", "8j", 0.1927, 0.2396, 0.3398], ["N", "4i", 0.0429, 0, 0.7687], ["N", "8j", 0.0523, 0.2566, 0.7736], ["Cl", "4i", 0.331, 0, 0.8763]], "relaxed_in": "r²SCAN+rVV10", "starting_structure": "a measured one from the Crystallography Open Database"}, "values": {"refractive_index_at_long_wavelengths": 1.8, "electronic_permittivity": 3.25, "refractive_index_at_589_nm": 1.86, "refractive_index_at_589_nm_by_polarisation": {"at 8° from c": 1.56, "nearly perpendicular to the bc plane": 1.93, "along b": 2.06}, "birefringence_at_long_wavelengths": 0.415, "birefringence_at_589_nm": 0.497, "abbe_number": 17, "onset_of_direct_absorption_at_1_per_μm_eV": 3.84, "onset_above_band_gap_eV": 0.12, "onset_of_direct_absorption_at_10_per_μm_eV": 3.87, "direct_absorption_at_589_nm_per_μm": 0, "efficiency_of_an_ideal_solar_cell_0.5_μm_thick_by_direct_absorption_percent": 0.2}, "ground_state": {"method": "r²SCAN+rVV10", "program": "dft", "energy_above_hull_meV_per_atom": 117, "magnetic_order": "none"}, "notes_on_the_results": {"notes": ["Every transition is moved up by 0.75 eV, which makes the least direct gap 3.84 eV, as in HSE06. The band gap in HSE06 is 3.72 eV, and without phonons nothing is absorbed between the two.", "The transition across r²SCAN+rVV10's least direct gap, at the zone-boundary point k = (0, 0, 0.5), is weak: its Kane energy 2|p|²/m is 0.87 eV, as a mean over polarisations. The first transition at that point whose mean Kane energy is 1 eV or more lies 0.71 eV higher. But absorption is strong just above that gap, so the transition across the least direct gap doesn't describe the edge.", "Some polarisation reaches 1 per μm at 3.84 eV, and at 5.06 eV all of them do, a spread of 1.22 eV. The first polarisation lies along b and the last along b, 0° apart.", "Up to 11 eV, the mean ε₂, smoothed by 0.1 eV, has peaks of 2.2 at 4.0 eV, 3.0 at 4.4 eV, 3.8 at 5.2 eV and 3.7 at 7.1 eV."]}, "run_times": {"this_property": ["HSE06 single point (34 atoms, 32 k-points): 16 s on 16 vCPUs (AMD EPYC).", "r²SCAN+rVV10 single point with independent-particle optics (34 atoms, 54 k-points, 130 bands, k·p interpolation between the k-points): 22 s on 16 vCPUs (AMD EPYC).", "r²SCAN+rVV10 single point with independent-particle optics (34 atoms, 54 k-points, 1 k-point for the optics, 48 empty bands): 14 s on 16 vCPUs (AMD EPYC).", "Together these used 14 vCPU-minutes."]}}